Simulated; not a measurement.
{"formula": "TiCu4", "space_group": "Pnma", "property": "Bader charges", "method": {"name": "r²SCAN, with Bader's analysis of the density", "program": "our DFT code", "known_error": "In our tests on over 100 crystals, our DFT code's and VASP's mean charges of an element differed by 0.01 e in the median, and by about 0.3 e at most, in perchlorates, where our DFT code's match a calculation with all the electrons."}, "notes": ["Sites are numbered by element in the order of the structure's list, and are given only where an element's atoms differ by 0.05 e or more.", "A Bader charge is not an oxidation state: in a salt it's usually smaller, and in an alloy it also counts how the atoms share the space.", "Our own script averages the atoms' charges, and gives any maximum of the density on a bond between two like atoms of a non-metal or metalloid to those atoms.", "Electrons between the atoms, as in an electride, count as an atom's unless the density has a maximum there."], "structure": {"cell": {"a": 4.481, "b": 4.296, "c": 12.811}, "sites": [["Ti", "4c", 0.1518, 0.25, 0.0969], ["Cu", "4c", 0.1519, 0.25, 0.2995], ["Cu", "4c", 0.1591, 0.25, 0.503], ["Cu", "4c", 0.1743, 0.25, 0.702], ["Cu", "4c", 0.181, 0.25, 0.8951]], "relaxed_in": "r²SCAN", "starting_structure": "a calculated one from the Materials Project"}, "values": {"mean_charges_e": {"Ti": 1.41, "Cu": -0.35}, "charges_of_unlike_sites_e": {"Cu1": -0.38, "Cu2": -0.5, "Cu3": -0.19, "Cu4": -0.35}, "mean_basin_volumes_Å3": {"Ti": 9.7, "Cu": 13.0}}, "ground_state": {"method": "r²SCAN", "program": "our DFT code", "energy_above_hull_meV_per_atom": 0, "magnetic_order": "none"}, "run_times": {"this_property": ["Our DFT code, r²SCAN single point with Bader charges (20 atoms, 378 k-points): 37 s on 16 vCPUs (Intel Xeon)."]}}